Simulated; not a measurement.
{"material": "amorphous B₀.₈Ta₀.₂O₁.₇ on Ga₂AsP", "family": "amorphous insulators on silicon, germanium and other cubic channels", "design": {"channel": "Ga2AsP", "host": "B", "guest": "Ta", "share": 0.2, "nitrogen": 0}, "what": "one periodic stack of amorphous B₀.₈Ta₀.₂O₁.₇ and Ga₂AsP(001), with two interfaces", "formula": "Ga48Ta11As20B43O104P20", "method": "A stack is periodic, with two abrupt interfaces on Ga₂AsP(001), and has no native oxide, interlayer, hydrogen or fixed charge. Both of the channel's faces end in Ga. The insulator has just enough extra anions to take the electrons of the faces' cut bonds. The channel is an unstrained, ordered cell of eight atoms, and not a random alloy. The insulator was melted and quenched between the faces by the learned potential PET-MAD, with every mass set to 25 u, under restraints that keep the channel whole, its back bonds free of anions, the anions apart and the film unpolarised. Then r²SCAN relaxed it for up to about eight steps at one k-point, with the channel's inner planes held, and lined up the two sides by the potentials at their atoms. The insulator's edges are medians over 6 cells of the glass alone, which PET-MAD quenched and r²SCAN relaxed. They are from PBE0 with 1/ε∞ of exact exchange, in one snapshot of PET-MAD's zero-point and 300 K vibrations. The channel's edges are HSE06's at r²SCAN's lattice, with the valence edge raised as spin–orbit coupling raises r²SCAN's. The code is our DFT code, but for the channel's lattice and spin–orbit shift and the glass's ε∞, which are VASP's.", "check_against_measurements": {"summary": "This method failed its check, against internal photoemission from one group on 12 channels and photoemission from seven groups on silicon. Between channels, a change in the insulator's conduction edge over the channel's valence edge was 0.68 eV off (root mean square), where 0.5 was allowed and predicting no change gives 0.70. A change of insulator was 0.69 eV off for electrons, against 0.64, and 0.87 for holes, against 0.92. Without silica, both were about twice as far off as predicting no change. Against internal photoemission, the conduction edges of insulators other than silica lay 0.5 eV too low on silicon, on average, and 0.5 eV too high on germanium. Barriers for holes were 0.7 eV too high on average, and Al₂O₃'s and HfO₂'s on silicon 0.9 to 2.3 eV too high. Nine of the alloy channels weren't compared, SiGe among them. The channel's gap, which the barrier for electrons subtracts, is unchecked, as are the density, the permittivity and the bonds.", "properties": {}}, "caveats": ["The potential feels no long-range field, and it sets where the ions near the interface end up, and so the interface's dipole. Melting eight pairs again in r²SCAN moved their mean barriers by up to 0.7 eV, and the standard errors leave that out.", "A stack has a gap if r²SCAN gives it over 0.3 eV at its one k-point. The others are averaged in, and the mean is unsound if they are the majority.", "By our own rule, a cell is partly crystallised if its cations' strongest Bragg peak is over half a perfect crystal's. Glassy ones have 0.15 to 0.4 of it, and some lie between.", "The hybrid's gaps of these glasses can miss those of real films by about 2 eV either way. Silica's is 9.9 eV against a measured 8.9 (Afanas'ev and Stesmans, 2000)."], "this_stack": {"electron_barrier_ev": 2.179, "hole_barrier_ev": 3.534, "r2scan_gap_at_one_k_point_ev": 2.027}, "mean_of_all_stacks": {"electron_barrier_ev": 1.76, "hole_barrier_ev": 3.953, "percent_with_a_gap": 100.0}, "partly_crystallised": false, "strongest_bragg_peak_of_the_cations": 0.15, "mean_atom_of_the_channel_faces": {"bonds_to_insulator_anions": 2.0, "bonds_to_insulator_cations": 0.062, "bonds_along_the_face": 0.0, "share_with_under_four_bonds": 0.125}, "largest_force_left_ev_angstrom": 0.159, "quench_ps": 13.8, "structure_from_learned_potential": {"lattice_angstrom": [[11.115, 0.0, 0.0], [0.0, 11.115, 0.0], [0.0, 0.0, 35.073]], "sites_fractional": [["Ga", 0.9838, 0.9857, 0.3897], ["Ga", 0.2467, 0.2576, 0.4094], ["Ga", 0.0017, 0.4809, 0.389], ["Ga", 0.2847, 0.7658, 0.3916], ["Ga", 0.51, 0.9628, 0.393], ["Ga", 0.7719, 0.2817, 0.4047], ["Ga", 0.4578, 0.4694, 0.3988], ["Ga", 0.7551, 0.7706, 0.3888], ["P", 0.1351, 0.3616, 0.3561], ["As", 0.3754, 0.1187, 0.3638], ["P", 0.131, 0.8743, 0.3557], ["As", 0.376, 0.6143, 0.3524], ["P", 0.6259, 0.3786, 0.3636], ["As", 0.8637, 0.1336, 0.3577], ["P", 0.6251, 0.8659, 0.3472], ["As", 0.8791, 0.6257, 0.3566], ["Ga", 0.003, 0.2476, 0.3174], ["Ga", 0.2505, 0.0059, 0.3183], ["Ga", 0.0104, 0.7508, 0.3166], ["Ga", 0.2417, 0.4957, 0.3156], ["Ga", 0.504, 0.2444, 0.3217], ["Ga", 0.7461, 0.0051, 0.3153], ["Ga", 0.4992, 0.7405, 0.3134], ["Ga", 0.7413, 0.4988, 0.3188], ["P", 0.125, 0.125, 0.2773], ["As", 0.375, 0.375, 0.2773], ["P", 0.125, 0.625, 0.2773], ["As", 0.375, 0.875, 0.2773], ["P", 0.625, 0.125, 0.2773], ["As", 0.875, 0.375, 0.2773], ["P", 0.625, 0.625, 0.2773], ["As", 0.875, 0.875, 0.2773], ["Ga", 0.0044, 0.0, 0.2377], ["Ga", 0.2456, 0.25, 0.2377], ["Ga", 0.0044, 0.5, 0.2377], ["Ga", 0.2456, 0.75, 0.2377], ["Ga", 0.5044, 0.0, 0.2377], ["Ga", 0.7456, 0.25, 0.2377], ["Ga", 0.5044, 0.5, 0.2377], ["Ga", 0.7456, 0.75, 0.2377], ["P", 0.125, 0.375, 0.1981], ["As", 0.375, 0.125, 0.1981], ["P", 0.125, 0.875, 0.1981], ["As", 0.375, 0.625, 0.1981], ["P", 0.625, 0.375, 0.1981], ["As", 0.875, 0.125, 0.1981], ["P", 0.625, 0.875, 0.1981], ["As", 0.875, 0.625, 0.1981], ["Ga", 0.0044, 0.25, 0.1585], ["Ga", 0.2456, 0.0, 0.1585], ["Ga", 0.0044, 0.75, 0.1585], ["Ga", 0.2456, 0.5, 0.1585], ["Ga", 0.5044, 0.25, 0.1585], ["Ga", 0.7456, 0.0, 0.1585], ["Ga", 0.5044, 0.75, 0.1585], ["Ga", 0.7456, 0.5, 0.1585], ["P", 0.125, 0.125, 0.1188], ["As", 0.375, 0.375, 0.1188], ["P", 0.125, 0.625, 0.1188], ["As", 0.375, 0.875, 0.1188], ["P", 0.625, 0.125, 0.1188], ["As", 0.875, 0.375, 0.1188], ["P", 0.625, 0.625, 0.1188], ["As", 0.875, 0.875, 0.1188], ["Ga", 0.0034, 0.001, 0.0778], ["Ga", 0.2526, 0.2411, 0.0785], ["Ga", 0.0058, 0.5007, 0.0811], ["Ga", 0.2393, 0.7546, 0.0791], ["Ga", 0.4994, 0.0091, 0.0785], ["Ga", 0.7426, 0.2506, 0.0782], ["Ga", 0.5066, 0.5032, 0.08], ["Ga", 0.7464, 0.7466, 0.0808], ["P", 0.1234, 0.3714, 0.0426], ["As", 0.3791, 0.1282, 0.0338], ["P", 0.1348, 0.8866, 0.0378], ["As", 0.3722, 0.6275, 0.0401], ["P", 0.6258, 0.385, 0.0401], ["As", 0.8648, 0.1198, 0.038], ["P", 0.6231, 0.873, 0.0424], ["As", 0.8792, 0.6254, 0.0424], ["Ga", 0.009, 0.2419, 0.004], ["Ga", 0.2571, 0.0038, 0.9878], ["Ga", 0.9985, 0.766, 0.0069], ["Ga", 0.2797, 0.4589, 0.0098], ["Ga", 0.4928, 0.2827, 0.9979], ["Ga", 0.7486, 0.9737, 0.0002], ["Ga", 0.4606, 0.7985, 0.0089], ["Ga", 0.7674, 0.4882, 0.0027], ["B", 0.1704, 0.5356, 0.5115], ["O", 0.1541, 0.2034, 0.5324], ["B", 0.1911, 0.9256, 0.6707], ["B", 0.8673, 0.8805, 0.7152], ["O", 0.6612, 0.0361, 0.6875], ["B", 0.8183, 0.5452, 0.9267], ["O", 0.6604, 0.8274, 0.6156], ["O", 0.5026, 0.4889, 0.687], ["O", 0.8298, 0.4465, 0.4819], ["B", 0.0803, 0.4551, 0.8166], ["B", 0.3044, 0.4533, 0.8089], ["B", 0.562, 0.521, 0.5091], ["B", 0.799, 0.7375, 0.8888], ["O", 0.8358, 0.8257, 0.9161], ["B", 0.6666, 0.3633, 0.8714], ["O", 0.052, 0.1458, 0.617], ["O", 0.9419, 0.233, 0.4904], ["O", 0.2304, 0.0302, 0.9344], ["O", 0.0102, 0.133, 0.8364], ["Ta", 0.851, 0.61, 0.6966], ["O", 0.6394, 0.9939, 0.4258], ["O", 0.2949, 0.5259, 0.6815], ["O", 0.5473, 0.2434, 0.5633], ["O", 0.8279, 0.1773, 0.8016], ["B", 0.1706, 0.0343, 0.4438], ["B", 0.0688, 0.2353, 0.8484], ["O", 0.2204, 0.5799, 0.479], ["Ta", 0.5253, 0.727, 0.4561], ["B", 0.3405, 0.2452, 0.7771], ["O", 0.0439, 0.6784, 0.5615], ["O", 0.8423, 0.1532, 0.6795], ["O", 0.7233, 0.2763, 0.4571], ["O", 0.3643, 0.8779, 0.9795], ["O", 0.3781, 0.3591, 0.5785], ["O", 0.7857, 0.6943, 0.6525], ["O", 0.2032, 0.8053, 0.6793], ["O", 0.5761, 0.6394, 0.5005], ["O", 0.0795, 0.0725, 0.4217], ["O", 0.629, 0.1568, 0.7413], ["B", 0.7991, 0.7706, 0.5538], ["O", 0.8795, 0.0543, 0.5419], ["B", 0.157, 0.5982, 0.446], ["O", 0.8965, 0.7621, 0.7163], ["Ta", 0.276, 0.6726, 0.6534], ["O", 0.71, 0.0313, 0.8704], ["O", 0.6689, 0.2779, 0.6714], ["Ta", 0.2595, 0.2233, 0.4971], ["B", 0.7446, 0.2524, 0.8167], ["O", 0.3729, 0.378, 0.9788], ["B", 0.7516, 0.7416, 0.6194], ["B", 0.9109, 0.0986, 0.8167], ["B", 0.8812, 0.5228, 0.7823], ["O", 0.6146, 0.4308, 0.4883], ["B", 0.0055, 0.7418, 0.5312], ["O", 0.3457, 0.3644, 0.5111], ["O", 0.1935, 0.2193, 0.6627], ["O", 0.8873, 0.7745, 0.5267], ["Ta", 0.1004, 0.1301, 0.9273], ["O", 0.7521, 0.8253, 0.791], ["O", 0.3759, 0.0984, 0.5166], ["O", 0.1725, 0.9213, 0.4607], ["O", 0.8809, 0.3733, 0.9872], ["O", 0.1325, 0.9529, 0.6372], ["O", 0.6709, 0.7368, 0.4325], ["O", 0.99, 0.7231, 0.9548], ["B", 0.7828, 0.0452, 0.6834], ["B", 0.9939, 0.0079, 0.5444], ["B", 0.6257, 0.2805, 0.6354], ["O", 0.9681, 0.0362, 0.9161], ["B", 0.8341, 0.9158, 0.7849], ["Ta", 0.8022, 0.1427, 0.5031], ["O", 0.5314, 0.942, 0.5734], ["O", 0.7647, 0.5187, 0.796], ["O", 0.2623, 0.1839, 0.7528], ["O", 0.8591, 0.9466, 0.7481], ["O", 0.0679, 0.4667, 0.5107], ["B", 0.7923, 0.2641, 0.676], ["O", 0.9178, 0.3613, 0.4166], ["O", 0.7082, 0.2779, 0.6057], ["O", 0.2197, 0.5658, 0.546], ["O", 0.4228, 0.8329, 0.4169], ["B", 0.9274, 0.3707, 0.9505], ["O", 0.0621, 0.3392, 0.8293], ["B", 0.0947, 0.2339, 0.6406], ["O", 0.4126, 0.5106, 0.8109], ["O", 0.0506, 0.9875, 0.5103], ["O", 0.8146, 0.6196, 0.8955], ["O", 0.8747, 0.8689, 0.9827], ["O", 0.558, 0.4896, 0.7521], ["Ta", 0.5898, 0.5257, 0.8045], ["B", 0.7227, 0.3892, 0.4761], ["B", 0.6287, 0.8673, 0.5806], ["O", 0.7453, 0.2618, 0.5393], ["O", 0.4567, 0.2068, 0.7776], ["O", 0.6064, 0.6915, 0.815], ["O", 0.0857, 0.7778, 0.5031], ["O", 0.6032, 0.2296, 0.9646], ["O", 0.0385, 0.344, 0.6403], ["B", 0.4025, 0.4074, 0.5425], ["O", 0.6378, 0.0737, 0.5067], ["O", 0.491, 0.4917, 0.5396], ["B", 0.585, 0.5101, 0.7146], ["B", 0.6691, 0.2606, 0.5689], ["O", 0.4169, 0.7225, 0.6403], ["O", 0.9763, 0.5321, 0.6673], ["O", 0.0565, 0.5258, 0.4381], ["B", 0.7042, 0.7654, 0.8212], ["O", 0.1826, 0.6818, 0.4208], ["B", 0.9632, 0.4114, 0.6613], ["O", 0.0461, 0.9742, 0.5776], ["O", 0.2968, 0.3327, 0.7992], ["O", 0.1909, 0.6414, 0.6079], ["B", 0.5756, 0.2163, 0.7706], ["B", 0.1525, 0.6289, 0.5719], ["O", 0.7525, 0.2941, 0.8532], ["B", 0.5828, 0.1035, 0.7087], ["O", 0.0175, 0.2856, 0.9486], ["O", 0.85, 0.9417, 0.6819], ["O", 0.8917, 0.9774, 0.8131], ["O", 0.2385, 0.01, 0.6941], ["O", 0.9013, 0.5383, 0.7442], ["O", 0.8119, 0.707, 0.5865], ["O", 0.3741, 0.3517, 0.4207], ["O", 0.7775, 0.198, 0.9282], ["O", 0.1329, 0.2204, 0.8821], ["O", 0.6975, 0.8406, 0.5486], ["B", 0.4723, 0.2937, 0.5909], ["B", 0.6696, 0.2577, 0.9339], ["O", 0.752, 0.7815, 0.8567], ["O", 0.6829, 0.9843, 0.9534], ["B", 0.7583, 0.9803, 0.4317], ["O", 0.8185, 0.0424, 0.4589], ["O", 0.6937, 0.5569, 0.7051], ["O", 0.636, 0.3455, 0.9087], ["O", 0.1935, 0.5071, 0.8155], ["O", 0.8386, 0.9038, 0.4103], ["O", 0.5044, 0.2851, 0.6284], ["O", 0.8974, 0.4491, 0.9228], ["O", 0.6078, 0.4525, 0.8531], ["O", 0.7466, 0.5652, 0.9573], ["O", 0.6442, 0.2848, 0.7954], ["B", 0.3864, 0.4476, 0.6904], ["B", 0.0784, 0.0268, 0.6118], ["Ta", 0.3053, 0.1692, 0.701], ["O", 0.117, 0.1259, 0.985], ["Ta", 0.7865, 0.0326, 0.9135], ["Ta", 0.5039, 0.9944, 0.5222], ["O", 0.4647, 0.1072, 0.6986], ["O", 0.4796, 0.8623, 0.4912], ["O", 0.2659, 0.113, 0.4486], ["O", 0.9797, 0.5179, 0.8064], ["B", 0.9003, 0.8024, 0.9496], ["O", 0.4606, 0.5904, 0.4357], ["B", 0.102, 0.8938, 0.4916], ["O", 0.3635, 0.3334, 0.7016], ["O", 0.1515, 0.304, 0.4567], ["O", 0.859, 0.3659, 0.6779], ["Ta", 0.9903, 0.3812, 0.4707]]}, "structure_after_r2scan": {"lattice_angstrom": [[11.115, 0.0, 0.0], [0.0, 11.115, 0.0], [0.0, 0.0, 35.073]], "sites_fractional": [["Ga", 0.9861, 0.99, 0.39], ["Ga", 0.245, 0.2756, 0.4051], ["Ga", 0.0011, 0.4852, 0.3892], ["Ga", 0.2825, 0.7705, 0.3912], ["Ga", 0.5053, 0.9656, 0.3929], ["Ga", 0.7774, 0.2803, 0.4055], ["Ga", 0.4627, 0.4779, 0.3987], ["Ga", 0.752, 0.7741, 0.388], ["P", 0.1324, 0.3693, 0.3543], ["As", 0.3713, 0.1222, 0.3652], ["P", 0.1298, 0.8766, 0.3554], ["As", 0.377, 0.6188, 0.3527], ["P", 0.6291, 0.3809, 0.3646], ["As", 0.865, 0.1357, 0.3572], ["P", 0.6218, 0.8702, 0.3467], ["As", 0.877, 0.6278, 0.3572], ["Ga", 0.0034, 0.2482, 0.3167], ["Ga", 0.2501, 0.0075, 0.3183], ["Ga", 0.0099, 0.7506, 0.3167], ["Ga", 0.2446, 0.4998, 0.3151], ["Ga", 0.5048, 0.2463, 0.3224], ["Ga", 0.7467, 0.0062, 0.3152], ["Ga", 0.5002, 0.7417, 0.3131], ["Ga", 0.7417, 0.4989, 0.3188], ["P", 0.125, 0.125, 0.2773], ["As", 0.375, 0.375, 0.2773], ["P", 0.125, 0.625, 0.2773], ["As", 0.375, 0.875, 0.2773], ["P", 0.625, 0.125, 0.2773], ["As", 0.875, 0.375, 0.2773], ["P", 0.625, 0.625, 0.2773], ["As", 0.875, 0.875, 0.2773], ["Ga", 0.0044, 0.0, 0.2377], ["Ga", 0.2456, 0.25, 0.2377], ["Ga", 0.0044, 0.5, 0.2377], ["Ga", 0.2456, 0.75, 0.2377], ["Ga", 0.5044, 0.0, 0.2377], ["Ga", 0.7456, 0.25, 0.2377], ["Ga", 0.5044, 0.5, 0.2377], ["Ga", 0.7456, 0.75, 0.2377], ["P", 0.125, 0.375, 0.1981], ["As", 0.375, 0.125, 0.1981], ["P", 0.125, 0.875, 0.1981], ["As", 0.375, 0.625, 0.1981], ["P", 0.625, 0.375, 0.1981], ["As", 0.875, 0.125, 0.1981], ["P", 0.625, 0.875, 0.1981], ["As", 0.875, 0.625, 0.1981], ["Ga", 0.0044, 0.25, 0.1585], ["Ga", 0.2456, 0.0, 0.1585], ["Ga", 0.0044, 0.75, 0.1585], ["Ga", 0.2456, 0.5, 0.1585], ["Ga", 0.5044, 0.25, 0.1585], ["Ga", 0.7456, 0.0, 0.1585], ["Ga", 0.5044, 0.75, 0.1585], ["Ga", 0.7456, 0.5, 0.1585], ["P", 0.125, 0.125, 0.1188], ["As", 0.375, 0.375, 0.1188], ["P", 0.125, 0.625, 0.1188], ["As", 0.375, 0.875, 0.1188], ["P", 0.625, 0.125, 0.1188], ["As", 0.875, 0.375, 0.1188], ["P", 0.625, 0.625, 0.1188], ["As", 0.875, 0.875, 0.1188], ["Ga", 0.0029, 0.001, 0.0779], ["Ga", 0.2514, 0.2418, 0.0788], ["Ga", 0.005, 0.5015, 0.0811], ["Ga", 0.2403, 0.7534, 0.0791], ["Ga", 0.4996, 0.008, 0.0787], ["Ga", 0.742, 0.251, 0.0782], ["Ga", 0.5053, 0.5041, 0.0799], ["Ga", 0.7455, 0.7472, 0.0809], ["P", 0.1222, 0.3715, 0.0427], ["As", 0.3767, 0.1262, 0.0349], ["P", 0.1356, 0.8871, 0.0382], ["As", 0.3713, 0.6256, 0.0391], ["P", 0.6244, 0.3854, 0.04], ["As", 0.8633, 0.1184, 0.0378], ["P", 0.6214, 0.8717, 0.0424], ["As", 0.8776, 0.6256, 0.0423], ["Ga", 0.0095, 0.2397, 0.0048], ["Ga", 0.256, 0.0032, 0.9878], ["Ga", 0.9996, 0.7656, 0.0081], ["Ga", 0.2784, 0.4561, 0.009], ["Ga", 0.4902, 0.2789, 0.9996], ["Ga", 0.747, 0.9717, 0.0001], ["Ga", 0.4604, 0.7965, 0.0081], ["Ga", 0.7656, 0.4897, 0.0023], ["B", 0.1657, 0.5494, 0.5116], ["O", 0.1565, 0.1847, 0.5309], ["B", 0.2243, 0.9751, 0.6592], ["B", 0.8734, 0.922, 0.7154], ["O", 0.6965, 0.0925, 0.6895], ["B", 0.8222, 0.5465, 0.927], ["O", 0.65, 0.8264, 0.6211], ["O", 0.5103, 0.5552, 0.6944], ["O", 0.8453, 0.4434, 0.4831], ["B", 0.0917, 0.4656, 0.8218], ["B", 0.3125, 0.468, 0.8111], ["B", 0.5662, 0.5277, 0.5074], ["B", 0.8117, 0.738, 0.8886], ["O", 0.8421, 0.8251, 0.9166], ["B", 0.6687, 0.366, 0.8788], ["O", 0.0639, 0.2035, 0.6214], ["O", 0.9541, 0.2254, 0.4889], ["O", 0.2302, 0.0318, 0.9342], ["O", 0.0022, 0.145, 0.8372], ["Ta", 0.8624, 0.6417, 0.7016], ["O", 0.6359, 0.9993, 0.4244], ["O", 0.3095, 0.5708, 0.6746], ["O", 0.5734, 0.2732, 0.563], ["O", 0.8158, 0.1877, 0.8046], ["B", 0.1514, 0.0222, 0.448], ["B", 0.0669, 0.2436, 0.8496], ["O", 0.2153, 0.6012, 0.4799], ["Ta", 0.5234, 0.733, 0.4566], ["B", 0.3466, 0.2826, 0.7687], ["O", 0.001, 0.676, 0.5588], ["O", 0.8732, 0.214, 0.6831], ["O", 0.73, 0.2798, 0.4584], ["O", 0.3621, 0.8772, 0.9798], ["O", 0.3907, 0.3668, 0.5767], ["O", 0.7873, 0.6931, 0.6537], ["O", 0.2382, 0.854, 0.6661], ["O", 0.5852, 0.646, 0.4994], ["O", 0.0921, 0.0771, 0.4191], ["O", 0.644, 0.2196, 0.7405], ["B", 0.7496, 0.7426, 0.5544], ["O", 0.8941, 0.0208, 0.5276], ["B", 0.1568, 0.6047, 0.4456], ["O", 0.8994, 0.8026, 0.7127], ["Ta", 0.2721, 0.7035, 0.642], ["O", 0.7118, 0.0285, 0.872], ["O", 0.6973, 0.3338, 0.67], ["Ta", 0.2657, 0.2061, 0.4969], ["B", 0.7406, 0.2652, 0.8218], ["O", 0.3708, 0.3716, 0.9789], ["B", 0.7335, 0.732, 0.622], ["B", 0.9019, 0.1094, 0.8185], ["B", 0.8952, 0.5448, 0.7876], ["O", 0.6292, 0.4367, 0.4902], ["B", 0.9484, 0.7203, 0.527], ["O", 0.3411, 0.3582, 0.5103], ["O", 0.2474, 0.2681, 0.6489], ["O", 0.8265, 0.7348, 0.5244], ["Ta", 0.1005, 0.1316, 0.9276], ["O", 0.7482, 0.8347, 0.7908], ["O", 0.4003, 0.1074, 0.52], ["O", 0.1047, 0.9139, 0.4612], ["O", 0.8779, 0.3731, 0.9877], ["O", 0.1595, 0.0062, 0.6273], ["O", 0.6655, 0.742, 0.4312], ["O", 0.9933, 0.7228, 0.9559], ["B", 0.8179, 0.1032, 0.6865], ["B", 0.0018, 0.0026, 0.547], ["B", 0.6548, 0.3245, 0.6338], ["O", 0.9691, 0.0375, 0.9166], ["B", 0.8239, 0.9304, 0.7854], ["Ta", 0.8099, 0.1371, 0.5001], ["O", 0.5225, 0.9546, 0.5803], ["O", 0.7807, 0.5267, 0.8013], ["O", 0.2811, 0.2154, 0.7426], ["O", 0.8399, 0.9724, 0.7491], ["O", 0.0819, 0.4595, 0.5091], ["B", 0.8191, 0.322, 0.6773], ["O", 0.925, 0.3592, 0.4165], ["O", 0.7364, 0.3038, 0.605], ["O", 0.1959, 0.5939, 0.5466], ["O", 0.4188, 0.8377, 0.4171], ["B", 0.9254, 0.3693, 0.9514], ["O", 0.0677, 0.3464, 0.8293], ["B", 0.1296, 0.2869, 0.6405], ["O", 0.4261, 0.5095, 0.8176], ["O", 0.0859, 0.9318, 0.5296], ["O", 0.823, 0.6203, 0.8955], ["O", 0.878, 0.8707, 0.9831], ["O", 0.5698, 0.498, 0.757], ["Ta", 0.6033, 0.5257, 0.8106], ["B", 0.7353, 0.3918, 0.4777], ["B", 0.6064, 0.8664, 0.5872], ["O", 0.771, 0.2508, 0.5401], ["O", 0.4626, 0.2486, 0.7758], ["O", 0.6174, 0.693, 0.8188], ["O", 0.0141, 0.761, 0.496], ["O", 0.6004, 0.2129, 0.9682], ["O", 0.0791, 0.395, 0.651], ["B", 0.4032, 0.4074, 0.5392], ["O", 0.6521, 0.0603, 0.5087], ["O", 0.4812, 0.5006, 0.5339], ["B", 0.5953, 0.5473, 0.7222], ["B", 0.6957, 0.2755, 0.5689], ["O", 0.396, 0.7282, 0.6136], ["O", 0.0108, 0.5841, 0.6763], ["O", 0.0667, 0.5201, 0.4375], ["B", 0.7141, 0.7696, 0.8221], ["O", 0.1761, 0.6859, 0.4188], ["B", 0.9981, 0.4656, 0.668], ["O", 0.0085, 0.0462, 0.5826], ["O", 0.2903, 0.3728, 0.7864], ["O", 0.1453, 0.6684, 0.6075], ["B", 0.5817, 0.2628, 0.7706], ["B", 0.1152, 0.6462, 0.5708], ["O", 0.7479, 0.2918, 0.8594], ["B", 0.6119, 0.1621, 0.707], ["O", 0.0156, 0.2841, 0.9497], ["O", 0.886, 0.0002, 0.6854], ["O", 0.8854, 0.9886, 0.8134], ["O", 0.2745, 0.0574, 0.6829], ["O", 0.9143, 0.5811, 0.7506], ["O", 0.7664, 0.6806, 0.5874], ["O", 0.3779, 0.3572, 0.4183], ["O", 0.7762, 0.1901, 0.9318], ["O", 0.1308, 0.2266, 0.8828], ["O", 0.6582, 0.8273, 0.5528], ["B", 0.4965, 0.3243, 0.5896], ["B", 0.6681, 0.2477, 0.9385], ["O", 0.7764, 0.7839, 0.8551], ["O", 0.6802, 0.974, 0.9531], ["B", 0.756, 0.9887, 0.4277], ["O", 0.8197, 0.0636, 0.4505], ["O", 0.7055, 0.5959, 0.7158], ["O", 0.6349, 0.3426, 0.9154], ["O", 0.2067, 0.5141, 0.8258], ["O", 0.8353, 0.9074, 0.4084], ["O", 0.534, 0.3353, 0.6268], ["O", 0.8974, 0.4471, 0.9232], ["O", 0.6227, 0.4638, 0.8611], ["O", 0.7498, 0.5696, 0.9569], ["O", 0.6453, 0.3164, 0.8009], ["B", 0.4, 0.5015, 0.6898], ["B", 0.0831, 0.0862, 0.6108], ["Ta", 0.3383, 0.2166, 0.6922], ["O", 0.1183, 0.1251, 0.9853], ["Ta", 0.7878, 0.026, 0.915], ["Ta", 0.5135, 0.9896, 0.526], ["O", 0.4998, 0.1644, 0.6919], ["O", 0.4765, 0.8661, 0.4927], ["O", 0.2554, 0.0687, 0.4615], ["O", 0.9972, 0.5347, 0.8102], ["B", 0.9046, 0.8023, 0.9505], ["O", 0.457, 0.5961, 0.4368], ["B", 0.0695, 0.8705, 0.4956], ["O", 0.3823, 0.3846, 0.6997], ["O", 0.1637, 0.2914, 0.4542], ["O", 0.8825, 0.4273, 0.6798], ["Ta", 0.0024, 0.3734, 0.4698]]}, "definitions": "The barrier for holes is the channel's valence edge less the insulator's, and that for electrons is the insulator's conduction edge less the channel's. By our own rule, the glass's valence edge passes over one filled level for every 20 anions, which in oxides usually puts it 0.2 to 0.7 eV under the highest, and with nitrogen can put it further. Its conduction edge passes over up to as many empty levels that are spread over fewer than ten atoms.", "run_times": ["r²SCAN and HSE06 on the channel's crystal in our DFT code (8 atoms): 49 s on 16 vCPUs (AMD EPYC).", "melt, quench and vibrations of the glass with PET-MAD, 6 runs (119 atoms): 3,123 to 4,122 s each on 4 vCPUs (AMD EPYC).", "r²SCAN relaxation of the glass in our DFT code, 6 runs (119 atoms): 272 to 992 s each on 16 vCPUs (AMD EPYC, Intel Xeon).", "levels of the glass in our DFT code, once with HSE06 and twice with dielectric-dependent PBE0, 6 runs (119 atoms): 239 to 774 s each on 16 vCPUs (AMD EPYC, Intel Xeon).", "melt and quench of the insulator on the channel with PET-MAD, 10 runs (246 atoms): 1,328 to 1,884 s each on 16 vCPUs (AMD EPYC).", "r²SCAN relaxation of the stack in our DFT code, 10 runs (246 atoms): 226 to 815 s each on 16 vCPUs (AMD EPYC, Intel Xeon)."]}